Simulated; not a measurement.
{"formula": "FeCo8", "space_group": "I4/mmm", "property": "magnetic moments under pressure", "method": {"name": "r²SCAN, from cells of slightly less and more volume with the shape and atoms relaxed, at 0 K", "program": "dft", "known_error": "In our tests of r²SCAN on three strongly magnetic metals, the net moment's fall with pressure was within 12% of the measured one in two of them, but three times too small in YFe₂, and in 29 crystals whose d ln m/d ln V was 1 or more, another meta-GGA found no magnetic order in half, and typically differed by a factor of two in the rest."}, "notes": ["The remaining notes are on the crystal's structure and ground state.", "r²SCAN puts the magnetic metals Cr, Fe and Co too low in energy beside many of their compounds, so one that has been made can seem unstable, most of all where that element is among its competing phases.", "r²SCAN can give a metal moments that are too large, or that the real one lacks, and can choose the wrong order."], "values": {"log_moment_slope_with_log_volume": 0.56, "hydrostatic_bulk_modulus_GPa": 197}, "structure": {"cell": {"a": 7.482, "c": 3.523}, "sites": [["Fe", "2a", 0, 0, 0], ["Co", "8h", 0.3308, 0.3308, 0], ["Co", "8i", 0.3369, 0, 0]], "relaxed_in": "r²SCAN", "starting_structure": "a calculated one from the Open Quantum Materials Database"}, "ground_state": {"method": "r²SCAN", "program": "dft", "energy_above_hull_meV_per_atom": 44, "magnetic_order": "ferromagnetic"}, "notes_on_the_results": {"notes": ["With 2% less and more volume (steps of 0.02 in ln V), and the shape and atoms relaxed, in the same magnetic order, the pressure changes by +4.06 and −3.82 GPa, which is a bulk modulus of 197 GPa. Each 1% of volume changes a by 0.34% and c by 0.32%.", "The integral of the spin density's size, which is 2.19 μB per atom, changes by −1.24% when squeezed and by +1.01% when stretched, so d ln m/d ln V is 0.56. The net moment changes by −0.215 and +0.159 μB per formula unit."]}, "run_times": {"this_property": ["r²SCAN relaxation in a fixed cell, 7 runs (9 atoms, 1,029 k-points, spin-polarised): from 17 s (1 step) to 26 s (3 steps) on 16 vCPUs (AMD EPYC), summing to 2.4 min."]}}